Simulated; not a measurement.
{"material": "Rh₂Si on CdZnTe₂(001)", "family": "semiconductors under one contact", "design": {"semiconductor": "CdZnTe2", "face": "(001)", "contact": "Rh2Si"}, "name": "Rh₂Si on CdZnTe₂(001)", "semiconductor": "CdZnTe2", "semiconductor_face": "(001)", "contact": "Rh2Si", "contact_structure": "Co₂Si type", "contact_space_group": "Pnma", "spin": "none, so any magnetic order is left out", "terminating_element": null, "segregated_element": null, "method": "Periodic cells of alternating semiconductor and contact, each with two interfaces and its own orientation of the contact, which takes the strain. The learned potential PET-MAD chose each cell's endings and arrangement. Our DFT code then relaxed all but the semiconductor's middle in r²SCAN (PAW, 480 eV). A barrier joins r²SCAN's Fermi level to the bulk's HSE06 band edges through the electrostatic potential in that middle, with spin–orbit coupling in the valence edge. It and the interface energy are means of the cell's two interfaces. The interface energy is against the bulk semiconductor and the strained contact, whose strain energy is the learned potential's, at the chemical potentials given, which are in the middle of any range that is left free, and against the pure element for any added atoms. That with no reservoir has each cell at the potentials that favour it least, of those that the two crystals allow with the difference between the two mixed elements held as given. A relaxation has settled once its forces are under 0.12 eV/Å and the next step promises under 0.03 eV, or once they are under 0.35 eV/Å and two steps have gained under 0.03 eV.", "check_against_measurements": {"summary": "The calculated electron barriers were compared with 84 published values, for cleanly laid metals and a few silicides on 16 semiconductors, and their difference between two semiconductors under one contact was 0.42 eV off (root mean square), or 0.38 eV without two partly finished cases. Diamond, SiC, GaN and ZnO were then set aside, as their barriers had been 0.6 to 1.2 eV off in separate checks of changing the contact, and on the other eleven it was 0.30 eV off, against 0.58 eV for predicting none, with barriers that were 0.16 eV too low on average, and nearly 0.4 eV on ZnS, ZnTe and CdTe. The difference between two contacts on one III–V crystal was worse than predicting none, and so was that between two nitrides or other such compounds on Si or Ge. On Ge, counting a later comparison, six of the seven contacts that were calculated under 0.35 eV measure 0.49 to 0.60. The ordered alloys, InAs, GaSb, AlSb, AlP, BP, BAs, BeTe, CdSe, the polar faces of CdS, compound contacts on any of these but Si and Ge, hole barriers, interface energies and the effect of changing the face are unchecked.", "properties": {"electron barrier": {"bar": "missed, with an error in a change of 0.42 eV, against a bar of 0.40 and 1.50 for predicting no change, once two partly finished cases are counted", "least_change_taken_as_resolved": "0.45 eV"}}, "failed": {"a barrier's change between two contacts on one III–V crystal": "an error in a change of 0.22 eV, against a bar of 0.40 and 0.17 for predicting no change", "a barrier's change between two nitrides or other such compounds on Si or Ge": "an error in a change of 0.36 eV, against a bar of 0.40 and 0.26 for predicting no change"}}, "notes": ["every interface is clean and at 0 K; the search lets the outer 3 to 4 Å of each crystal mix, which for a reactive metal can take up most or all of the contact, as that may be only 11 Å thick", "the search is short and can miss the lowest arrangement, and the barriers have no image lowering or band bending", "the k-mesh is shifted to leave out the zone's centre, so states at a band's very edge aren't sampled; a negative barrier means that the Fermi level lies in the band, and its size is rough", "VASP supplied the band edges' small steps from the k-mesh to the true extrema, and the spin–orbit shift", "the two mixed elements' chemical potentials differ as the energies of formation of CdTe and ZnTe do, or as nearly as the contact allows", "CdZnTe₂ is an ordered crystal, which stands for the alloy with equal parts", "a parent compound's calculated gap is 0.2 to 0.4 eV too narrow, so this crystal's is probably narrower than the real alloy's"], "caution": "Some of these results are doubtful; see the notes after them.", "electron_barrier_eV": 1.01, "hole_barrier_eV": 0.47, "hse06_band_gap_eV": 1.48, "interface_energy_J_per_m2": 1.19, "interface_energy_with_no_reservoir_J_per_m2": 1.4, "values_are": "means over the cells", "cells_without_a_result": 0, "barrier_standard_error_eV": 0.1, "barrier_standard_error_is": "from the difference between a cell's two interfaces", "chemical_potentials_against_the_elements_eV": {"Cd": -0.56, "Zn": -0.56, "Te": -0.56, "Rh": -0.56, "Si": -1.12}, "cells": [{"contact_face": "(010)", "contact_strains_percent": [2.8, -3.4], "area_angstrom2": 119.8, "formula": "Cd24Rh96Si48Te53Zn23", "electron_barrier_eV": 1.04, "hole_barrier_eV": 0.44, "interface_energy_J_per_m2": 1.35, "rough_electron_barriers_at_the_semiconductors_upper_and_lower_faces_from_the_field_in_its_middle_eV": [1.15, 0.93], "depth_of_the_deepest_atom_whose_bonding_differs_from_the_bulks_angstrom": 3.5, "k_mesh": [4, 2, 1], "largest_force_eV_per_angstrom": 0.088, "relaxation_settled": true, "thickest_mixed_layer_angstrom": 0.0, "contact_atoms": 144, "contact_atoms_over_3.6_angstrom_from_the_semiconductors": 109, "structure_from_the_learned_potential": {"lattice_angstrom": [[8.936, 0.0, 0.0], [0.0, 13.403, 0.0], [0.87, 5.995, 42.459]], "species": ["Rh", "Rh", "Rh", "Rh", "Rh", "Rh", "Rh", "Rh", "Rh", "Rh", "Si", "Si", "Si", "Si", "Rh", "Si", "Si", "Rh", "Si", "Rh", "Si", "Si", "Rh", "Si", "Si", "Si", "Rh", "Rh", "Rh", "Rh", "Rh", "Rh", "Rh", "Rh", "Rh", "Rh", "Te", "Te", "Te", "Te", "Te", "Cd", "Cd", "Cd", "Cd", "Cd", "Cd", "Te", "Te", "Te", "Te", "Te", "Te", "Zn", "Zn", "Zn", "Zn", "Zn", "Zn", "Te", "Te", "Te", "Te", "Te", "Te", "Cd", "Cd", "Cd", "Cd", "Cd", "Cd", "Te", "Te", "Te", "Te", "Te", "Te", "Zn", "Zn", "Zn", "Zn", "Zn", "Zn", "Te", "Te", "Te", "Te", "Te", "Te", "Cd", "Cd", "Cd", "Cd", "Cd", "Cd", "Te", "Te", "Te", "Te", "Te", "Te", "Zn", "Zn", "Zn", "Zn", "Zn", "Zn", "Te", "Te", "Te", "Te", "Te", "Te", "Cd", "Cd", "Cd", "Cd", "Cd", "Cd", "Te", "Te", "Te", "Te", "Te", "Te", "Zn", "Zn", "Zn", "Te", "Te", "Te", "Zn", "Te", "Zn", "Te", "Te", "Rh", "Rh", "Rh", "Rh", "Rh", "Rh", "Rh", "Rh", "Rh", "Rh", "Rh", "Si", "Si", "Rh", "Si", "Si", "Si", "Si", "Si", "Rh", "Si", "Rh", "Rh", "Si", "Rh", "Si", "Si", "Rh", "Rh", "Si", "Rh", "Rh", "Rh", "Rh", "Rh", "Rh", "Si", "Si", "Si", "Rh", "Rh", "Rh", "Rh", "Rh", "Rh", "Si", "Si", "Si", "Rh", "Rh", "Rh", "Rh", "Rh", "Rh", "Rh", "Rh", "Rh", "Rh", "Rh", "Rh", "Si", "Si", "Si", "Si", "Si", "Si", "Rh", "Rh", "Rh", "Rh", "Rh", "Rh", "Si", "Si", "Si", "Rh", "Rh", "Rh", "Rh", "Rh", "Rh", "Si", "Si", "Si", "Rh", "Rh", "Rh", "Rh", "Rh", "Rh", "Rh", "Rh", "Rh", "Rh", "Rh", "Rh", "Si", "Si", "Si", "Si", "Si", "Si", "Rh", "Rh", "Rh", "Rh", "Rh", "Rh"], "cartesian_positions_angstrom": [[7.605, 7.584, -16.335], [7.412, 11.584, -16.331], [1.563, 3.121, -16.312], [6.927, 3.751, -16.292], [4.0, 8.207, -16.297], [6.491, 0.843, -16.268], [1.04, 12.679, -16.279], [1.399, 7.15, -16.276], [0.565, 9.827, -16.272], [4.646, 11.965, -16.267], [3.192, 0.374, -16.219], [0.152, 4.972, -16.213], [6.128, 9.421, -16.234], [5.853, 5.834, -16.177], [3.47, 5.341, -16.15], [2.914, 10.27, -16.183], [8.86, 1.354, -16.161], [4.299, 2.549, -16.137], [6.284, 2.379, -14.472], [7.808, 5.712, -14.385], [6.147, 12.031, -14.399], [2.89, 3.426, -14.382], [1.994, 1.238, -14.369], [3.377, 6.99, -14.349], [0.412, 11.317, -14.343], [0.028, 7.737, -14.336], [8.616, 2.968, -14.283], [5.644, 7.351, -14.284], [7.635, 9.687, -14.288], [4.856, 10.06, -14.261], [8.216, 13.354, -14.204], [2.667, 11.799, -14.21], [5.148, 4.435, -14.134], [1.607, 5.462, -14.102], [2.043, 8.898, -14.049], [4.862, 0.548, -13.997], [7.127, 4.24, -12.387], [2.985, 0.084, -12.256], [6.211, 9.011, -12.243], [3.234, 4.571, -12.138], [6.66, 0.11, -12.06], [0.566, 1.784, -12.045], [2.994, 10.282, -11.861], [1.82, 7.368, -11.78], [6.622, 6.629, -10.676], [6.686, 11.188, -10.373], [6.613, 2.316, -10.146], [0.166, 6.793, -9.429], [0.298, 11.156, -9.437], [4.216, 6.722, -9.329], [4.176, 11.101, -9.267], [0.261, 2.214, -9.248], [4.097, 2.255, -9.249], [0.031, -0.131, -7.854], [8.983, 4.564, -7.86], [8.954, 9.02, -7.873], [4.437, 13.447, -7.835], [4.444, 4.498, -7.851], [4.465, 8.877, -7.816], [6.702, 0.0, -6.376], [6.702, 4.468, -6.376], [6.702, 8.936, -6.376], [2.234, 13.403, -6.376], [2.234, 4.468, -6.376], [2.234, 8.936, -6.376], [6.702, 11.169, -4.653], [6.702, 2.234, -4.653], [6.702, 6.702, -4.653], [2.234, 11.169, -4.653], [2.234, 2.234, -4.653], [2.234, 6.702, -4.653], [0.0, 11.169, -2.929], [8.936, 2.234, -2.929], [0.0, 6.702, -2.929], [4.468, 11.169, -2.929], [4.468, 2.234, -2.929], [4.468, 6.702, -2.929], [0.0, 0.0, -1.464], [8.936, 4.468, -1.464], [8.936, 8.936, -1.464], [4.468, 13.403, -1.464], [4.468, 4.468, -1.464], [4.468, 8.936, -1.464], [6.702, 0.0, 0.0], [6.702, 4.468, 0.0], [6.702, 8.936, 0.0], [2.234, 13.403, 0.0], [2.234, 4.468, 0.0], [2.234, 8.936, 0.0], [6.702, 11.169, 1.724], [6.702, 2.234, 1.724], [6.702, 6.702, 1.724], [2.234, 11.169, 1.724], [2.234, 2.234, 1.724], [2.234, 6.702, 1.724], [0.0, 11.169, 3.447], [8.936, 2.234, 3.447], [0.0, 6.702, 3.447], [4.468, 11.169, 3.447], [4.468, 2.234, 3.447], [4.468, 6.702, 3.447], [0.0, 0.0, 4.912], [8.936, 4.468, 4.912], [8.936, 8.936, 4.912], [4.468, 13.403, 4.912], [4.468, 4.468, 4.912], [4.468, 8.936, 4.912], [6.702, 0.0, 6.376], [6.702, 4.468, 6.376], [6.702, 8.936, 6.376], [2.234, 13.403, 6.376], [2.234, 4.468, 6.376], [2.234, 8.936, 6.376], [6.739, 11.137, 8.245], [6.461, 2.236, 8.042], [6.872, 6.693, 8.076], [2.158, 11.156, 8.161], [2.256, 2.238, 8.095], [2.378, 6.692, 8.091], [8.796, 2.262, 9.557], [4.639, 6.698, 9.752], [0.149, 7.093, 9.774], [4.403, 2.029, 9.918], [0.036, 11.433, 9.993], [4.343, 11.277, 10.033], [0.049, 4.633, 10.417], [4.521, 4.395, 10.948], [0.456, 10.026, 12.114], [2.038, 4.155, 12.143], [6.701, 0.657, 12.278], [6.981, 5.033, 12.292], [4.081, 12.832, 12.325], [1.223, 0.732, 12.333], [3.836, 10.169, 12.366], [6.554, 8.766, 12.436], [2.736, 7.483, 12.499], [2.026, 9.392, 14.093], [7.22, 6.925, 14.099], [1.618, 2.574, 14.139], [4.648, 8.398, 14.222], [1.77, 5.645, 14.21], [8.466, 0.031, 14.233], [8.055, 9.74, 14.321], [4.976, 0.788, 14.33], [5.522, 4.439, 14.34], [2.346, 13.184, 14.375], [8.236, 4.151, 14.415], [0.888, 11.376, 14.419], [7.022, 2.125, 14.448], [4.441, 11.393, 14.476], [3.884, 2.79, 14.452], [6.756, 11.762, 14.502], [0.491, 7.582, 14.506], [4.027, 6.145, 14.586], [3.867, 9.413, 16.276], [3.452, 4.381, 16.231], [1.088, 4.021, 16.286], [2.787, 7.257, 16.3], [6.078, 10.259, 16.285], [7.264, 8.282, 16.36], [8.503, 2.149, 16.312], [0.977, 0.288, 16.33], [6.918, 4.756, 16.322], [2.361, 11.186, 16.35], [0.003, 6.164, 16.371], [4.176, 12.894, 16.351], [6.568, 13.312, 16.375], [3.067, 1.558, 16.373], [5.532, 6.656, 16.377], [8.591, 11.574, 16.418], [5.692, 2.606, 16.412], [0.638, 8.943, 16.476], [3.996, 6.484, 18.282], [7.026, 1.95, 18.309], [1.028, 10.926, 18.364], [5.226, 8.629, 18.358], [8.189, 4.161, 18.295], [2.265, 13.114, 18.347], [4.384, 11.353, 18.237], [7.341, 6.907, 18.438], [1.416, 2.474, 18.328], [0.802, 7.388, 18.365], [3.78, 2.893, 18.317], [6.73, 11.803, 18.304], [1.891, 5.298, 18.276], [4.884, 0.77, 18.344], [7.835, 9.716, 18.361], [2.553, 9.11, 18.357], [5.456, 4.623, 18.305], [8.504, 0.125, 18.331], [5.375, 6.673, 20.306], [8.403, 2.204, 20.281], [2.464, 11.144, 20.307], [6.015, 10.528, 20.294], [0.106, 6.012, 20.311], [3.081, 1.561, 20.29], [7.111, 8.417, 20.326], [1.204, 3.931, 20.266], [4.187, 12.844, 20.286], [3.941, 9.286, 20.321], [6.901, 4.858, 20.262], [0.966, 0.381, 20.3], [2.694, 7.115, 20.301], [5.698, 2.656, 20.27], [8.674, 11.575, 20.314], [3.564, 4.386, 20.274], [6.566, 13.312, 20.284], [0.583, 8.855, 20.326], [4.002, 6.447, 22.282], [6.994, 1.987, 22.246], [1.025, 10.91, 22.273], [5.229, 8.64, 22.289], [8.213, 4.181, 22.24], [2.257, 13.115, 22.259], [4.361, 11.376, 22.278], [7.348, 6.906, 22.262], [1.398, 2.44, 22.243], [0.806, 7.347, 22.267], [3.788, 2.889, 22.245], [6.736, 11.829, 22.285], [1.918, 5.239, 22.261], [4.894, 0.779, 22.246], [7.823, 9.734, 22.282], [2.524, 9.085, 22.282], [5.502, 4.61, 22.246], [8.477, 0.145, 22.265], [5.417, 6.654, 24.245], [8.411, 2.222, 24.209], [2.442, 11.161, 24.24], [5.986, 10.499, 24.278], [0.107, 6.033, 24.221], [3.086, 1.574, 24.209], [7.111, 8.392, 24.25], [1.229, 3.922, 24.218], [4.168, 12.854, 24.233], [3.926, 9.293, 24.264], [6.926, 4.829, 24.204], [0.971, 0.379, 24.208], [2.713, 7.111, 24.227], [5.709, 2.632, 24.203], [8.669, 11.574, 24.224], [3.591, 4.367, 24.236], [6.537, 13.29, 24.233], [0.548, 8.821, 24.224]]}, "structure_relaxed_in_r2scan": {"lattice_angstrom": [[8.936, 0.0, 0.0], [0.0, 13.403, 0.0], [0.858, 6.008, 42.493]], "species": ["Rh", "Rh", "Rh", "Rh", "Rh", "Rh", "Rh", "Rh", "Rh", "Rh", "Si", "Si", "Si", "Si", "Rh", "Si", "Si", "Rh", "Si", "Rh", "Si", "Si", "Rh", "Si", "Si", "Si", "Rh", "Rh", "Rh", "Rh", "Rh", "Rh", "Rh", "Rh", "Rh", "Rh", "Te", "Te", "Te", "Te", "Te", "Cd", "Cd", "Cd", "Cd", "Cd", "Cd", "Te", "Te", "Te", "Te", "Te", "Te", "Zn", "Zn", "Zn", "Zn", "Zn", "Zn", "Te", "Te", "Te", "Te", "Te", "Te", "Cd", "Cd", "Cd", "Cd", "Cd", "Cd", "Te", "Te", "Te", "Te", "Te", "Te", "Zn", "Zn", "Zn", "Zn", "Zn", "Zn", "Te", "Te", "Te", "Te", "Te", "Te", "Cd", "Cd", "Cd", "Cd", "Cd", "Cd", "Te", "Te", "Te", "Te", "Te", "Te", "Zn", "Zn", "Zn", "Zn", "Zn", "Zn", "Te", "Te", "Te", "Te", "Te", "Te", "Cd", "Cd", "Cd", "Cd", "Cd", "Cd", "Te", "Te", "Te", "Te", "Te", "Te", "Zn", "Zn", "Zn", "Te", "Te", "Te", "Zn", "Te", "Zn", "Te", "Te", "Rh", "Rh", "Rh", "Rh", "Rh", "Rh", "Rh", "Rh", "Rh", "Rh", "Rh", "Si", "Si", "Rh", "Si", "Si", "Si", "Si", "Si", "Rh", "Si", "Rh", "Rh", "Si", "Rh", "Si", "Si", "Rh", "Rh", "Si", "Rh", "Rh", "Rh", "Rh", "Rh", "Rh", "Si", "Si", "Si", "Rh", "Rh", "Rh", "Rh", "Rh", "Rh", "Si", "Si", "Si", "Rh", "Rh", "Rh", "Rh", "Rh", "Rh", "Rh", "Rh", "Rh", "Rh", "Rh", "Rh", "Si", "Si", "Si", "Si", "Si", "Si", "Rh", "Rh", "Rh", "Rh", "Rh", "Rh", "Si", "Si", "Si", "Rh", "Rh", "Rh", "Rh", "Rh", "Rh", "Si", "Si", "Si", "Rh", "Rh", "Rh", "Rh", "Rh", "Rh", "Rh", "Rh", "Rh", "Rh", "Rh", "Rh", "Si", "Si", "Si", "Si", "Si", "Si", "Rh", "Rh", "Rh", "Rh", "Rh", "Rh"], "cartesian_positions_angstrom": [[7.618, 7.578, -16.374], [7.419, 11.59, -16.339], [1.586, 3.083, -16.364], [6.944, 3.726, -16.341], [4.045, 8.178, -16.32], [6.484, 0.861, -16.307], [1.056, 12.672, -16.297], [1.408, 7.146, -16.307], [0.557, 9.822, -16.329], [4.668, 11.947, -16.314], [3.218, 0.372, -16.211], [0.188, 4.946, -16.242], [6.17, 9.43, -16.225], [5.858, 5.832, -16.174], [3.457, 5.337, -16.138], [2.926, 10.245, -16.203], [8.858, 1.34, -16.17], [4.307, 2.568, -16.159], [6.333, 2.393, -14.501], [7.812, 5.666, -14.436], [6.11, 12.008, -14.432], [2.858, 3.439, -14.42], [2.008, 1.236, -14.365], [3.393, 7.044, -14.366], [0.462, 11.332, -14.371], [0.002, 7.684, -14.375], [8.669, 2.979, -14.302], [5.663, 7.324, -14.276], [7.719, 9.682, -14.276], [4.887, 10.029, -14.279], [8.175, 13.314, -14.223], [2.726, 11.782, -14.259], [5.182, 4.422, -14.151], [1.621, 5.556, -14.045], [1.966, 8.902, -14.067], [4.912, 0.571, -14.027], [7.194, 4.251, -12.39], [3.009, 0.085, -12.279], [6.216, 9.054, -12.241], [3.274, 4.594, -12.178], [6.646, 0.095, -12.032], [0.474, 1.672, -12.069], [3.012, 10.265, -11.909], [1.857, 7.423, -11.71], [6.605, 6.636, -10.68], [6.678, 11.177, -10.297], [6.609, 2.306, -10.116], [0.143, 6.793, -9.419], [0.304, 11.164, -9.407], [4.207, 6.73, -9.329], [4.144, 11.115, -9.267], [0.27, 2.215, -9.26], [4.082, 2.275, -9.255], [0.022, -0.12, -7.844], [8.974, 4.569, -7.854], [8.946, 9.025, -7.86], [4.438, 13.466, -7.833], [4.446, 4.499, -7.844], [4.468, 8.891, -7.818], [6.702, 0.0, -6.376], [6.702, 4.468, -6.376], [6.702, 8.936, -6.376], [2.234, 13.403, -6.376], [2.234, 4.468, -6.376], [2.234, 8.936, -6.376], [6.702, 11.169, -4.653], [6.702, 2.234, -4.653], [6.702, 6.702, -4.653], [2.234, 11.169, -4.653], [2.234, 2.234, -4.653], [2.234, 6.702, -4.653], [0.0, 11.169, -2.929], [8.936, 2.234, -2.929], [0.0, 6.702, -2.929], [4.468, 11.169, -2.929], [4.468, 2.234, -2.929], [4.468, 6.702, -2.929], [0.0, 0.0, -1.464], [8.936, 4.468, -1.464], [8.936, 8.936, -1.464], [4.468, 13.403, -1.464], [4.468, 4.468, -1.464], [4.468, 8.936, -1.464], [6.702, 0.0, 0.0], [6.702, 4.468, 0.0], [6.702, 8.936, 0.0], [2.234, 13.403, 0.0], [2.234, 4.468, 0.0], [2.234, 8.936, 0.0], [6.702, 11.169, 1.724], [6.702, 2.234, 1.724], [6.702, 6.702, 1.724], [2.234, 11.169, 1.724], [2.234, 2.234, 1.724], [2.234, 6.702, 1.724], [0.0, 11.169, 3.447], [8.936, 2.234, 3.447], [0.0, 6.702, 3.447], [4.468, 11.169, 3.447], [4.468, 2.234, 3.447], [4.468, 6.702, 3.447], [0.0, 0.0, 4.912], [8.936, 4.468, 4.912], [8.936, 8.936, 4.912], [4.468, 13.403, 4.912], [4.468, 4.468, 4.912], [4.468, 8.936, 4.912], [6.702, 0.0, 6.376], [6.702, 4.468, 6.376], [6.702, 8.936, 6.376], [2.234, 13.403, 6.376], [2.234, 4.468, 6.376], [2.234, 8.936, 6.376], [6.724, 11.138, 8.237], [6.457, 2.237, 8.025], [6.873, 6.691, 8.062], [2.149, 11.156, 8.163], [2.243, 2.242, 8.084], [2.368, 6.689, 8.078], [8.793, 2.251, 9.566], [4.636, 6.696, 9.738], [0.146, 7.112, 9.753], [4.401, 2.028, 9.883], [0.025, 11.435, 9.985], [4.349, 11.304, 10.044], [0.024, 4.648, 10.365], [4.494, 4.387, 10.908], [0.412, 10.036, 12.114], [1.998, 4.167, 12.118], [6.688, 0.687, 12.263], [6.979, 5.022, 12.316], [4.124, 12.83, 12.345], [1.269, 0.684, 12.313], [3.921, 10.166, 12.354], [6.588, 8.707, 12.43], [2.726, 7.493, 12.488], [2.045, 9.413, 14.086], [7.272, 6.919, 14.147], [1.577, 2.605, 14.103], [4.631, 8.411, 14.185], [1.795, 5.63, 14.206], [8.46, -0.0, 14.21], [8.067, 9.727, 14.341], [4.957, 0.823, 14.337], [5.511, 4.422, 14.358], [2.32, 13.217, 14.425], [8.222, 4.168, 14.452], [0.896, 11.38, 14.43], [7.062, 2.111, 14.453], [4.405, 11.382, 14.496], [3.845, 2.799, 14.451], [6.717, 11.731, 14.496], [0.536, 7.575, 14.528], [4.055, 6.147, 14.58], [3.845, 9.426, 16.237], [3.494, 4.392, 16.268], [1.111, 4.018, 16.268], [2.779, 7.245, 16.296], [6.083, 10.266, 16.299], [7.272, 8.284, 16.373], [8.499, 2.168, 16.347], [0.945, 0.285, 16.341], [6.919, 4.748, 16.34], [2.348, 11.21, 16.374], [0.004, 6.171, 16.379], [4.164, 12.933, 16.337], [6.582, 13.314, 16.358], [3.03, 1.601, 16.377], [5.537, 6.651, 16.382], [8.577, 11.555, 16.41], [5.694, 2.591, 16.405], [0.647, 8.95, 16.482], [4.0, 6.475, 18.27], [7.027, 1.971, 18.31], [1.018, 10.938, 18.375], [5.229, 8.636, 18.348], [8.205, 4.199, 18.308], [2.27, 13.146, 18.353], [4.363, 11.349, 18.224], [7.34, 6.902, 18.43], [1.393, 2.465, 18.358], [0.825, 7.386, 18.366], [3.783, 2.891, 18.33], [6.716, 11.817, 18.285], [1.885, 5.267, 18.271], [4.872, 0.756, 18.339], [7.826, 9.716, 18.369], [2.568, 9.124, 18.347], [5.486, 4.608, 18.323], [8.508, 0.126, 18.34], [5.383, 6.678, 20.306], [8.392, 2.221, 20.293], [2.449, 11.156, 20.319], [6.012, 10.557, 20.281], [0.112, 6.034, 20.318], [3.088, 1.582, 20.315], [7.102, 8.425, 20.321], [1.206, 3.935, 20.276], [4.184, 12.844, 20.28], [3.942, 9.286, 20.314], [6.91, 4.845, 20.279], [0.961, 0.379, 20.304], [2.703, 7.1, 20.283], [5.69, 2.631, 20.28], [8.662, 11.56, 20.326], [3.587, 4.395, 20.271], [6.583, 13.325, 20.282], [0.596, 8.854, 20.324], [4.011, 6.46, 22.283], [6.991, 2.001, 22.257], [1.021, 10.921, 22.285], [5.23, 8.664, 22.292], [8.227, 4.202, 22.254], [2.26, 13.137, 22.267], [4.344, 11.371, 22.276], [7.333, 6.906, 22.273], [1.384, 2.435, 22.26], [0.813, 7.349, 22.272], [3.792, 2.896, 22.265], [6.726, 11.842, 22.29], [1.922, 5.227, 22.251], [4.89, 0.758, 22.248], [7.804, 9.732, 22.28], [2.531, 9.081, 22.279], [5.516, 4.606, 22.257], [8.486, 0.149, 22.268], [5.402, 6.665, 24.26], [8.395, 2.236, 24.222], [2.442, 11.159, 24.24], [5.98, 10.543, 24.295], [0.112, 6.052, 24.226], [3.105, 1.587, 24.225], [7.096, 8.409, 24.244], [1.221, 3.936, 24.224], [4.166, 12.852, 24.247], [3.934, 9.283, 24.266], [6.929, 4.827, 24.218], [0.973, 0.386, 24.22], [2.709, 7.081, 24.228], [5.704, 2.607, 24.214], [8.667, 11.568, 24.231], [3.597, 4.378, 24.244], [6.558, 13.31, 24.23], [0.566, 8.83, 24.219]]}}, {"contact_face": "(001)", "contact_strains_percent": [-0.7, -6.1], "area_angstrom2": 119.8, "formula": "Cd24Rh108Si54Te54Zn25", "electron_barrier_eV": 0.96, "hole_barrier_eV": 0.51, "interface_energy_J_per_m2": 1.1, "rough_electron_barriers_at_the_semiconductors_upper_and_lower_faces_from_the_field_in_its_middle_eV": [1.16, 0.77], "k_mesh": [4, 2, 1], "largest_force_eV_per_angstrom": 0.102, "relaxation_settled": true, "thickest_mixed_layer_angstrom": 0.0, "contact_atoms": 162, "contact_atoms_over_3.6_angstrom_from_the_semiconductors": 118, "structure_from_the_learned_potential": {"lattice_angstrom": [[4.468, 4.468, 0.0], [-13.403, 13.403, 0.0], [-3.309, 0.846, 44.745]], "species": ["Rh", "Rh", "Rh", "Rh", "Rh", "Rh", "Si", "Si", "Si", "Si", "Si", "Si", "Rh", "Rh", "Rh", "Rh", "Rh", "Rh", "Rh", "Rh", "Rh", "Rh", "Rh", "Rh", "Si", "Si", "Si", "Si", "Si", "Si", "Rh", "Rh", "Rh", "Rh", "Rh", "Rh", "Rh", "Zn", "Te", "Te", "Te", "Te", "Te", "Te", "Cd", "Cd", "Cd", "Cd", "Cd", "Cd", "Te", "Te", "Te", "Te", "Te", "Te", "Zn", "Zn", "Zn", "Zn", "Zn", "Zn", "Te", "Te", "Te", "Te", "Te", "Te", "Cd", "Cd", "Cd", "Cd", "Cd", "Cd", "Te", "Te", "Te", "Te", "Te", "Te", "Zn", "Zn", "Zn", "Zn", "Zn", "Zn", "Te", "Te", "Te", "Te", "Te", "Te", "Cd", "Cd", "Cd", "Cd", "Cd", "Cd", "Te", "Te", "Te", "Te", "Te", "Te", "Zn", "Zn", "Zn", "Zn", "Zn", "Zn", "Te", "Te", "Te", "Te", "Te", "Te", "Cd", "Cd", "Cd", "Cd", "Cd", "Cd", "Te", "Te", "Te", "Te", "Te", "Te", "Zn", "Zn", "Zn", "Te", "Te", "Zn", "Te", "Te", "Te", "Te", "Zn", "Zn", "Rh", "Rh", "Rh", "Rh", "Rh", "Rh", "Si", "Rh", "Si", "Si", "Si", "Si", "Si", "Rh", "Rh", "Rh", "Rh", "Rh", "Rh", "Rh", "Rh", "Rh", "Rh", "Si", "Si", "Si", "Si", "Si", "Si", "Rh", "Rh", "Rh", "Rh", "Rh", "Rh", "Rh", "Rh", "Rh", "Rh", "Rh", "Rh", "Si", "Si", "Si", "Si", "Si", "Si", "Rh", "Rh", "Rh", "Rh", "Rh", "Rh", "Rh", "Rh", "Rh", "Rh", "Rh", "Rh", "Si", "Si", "Si", "Si", "Si", "Si", "Rh", "Rh", "Rh", "Rh", "Rh", "Rh", "Rh", "Rh", "Rh", "Rh", "Rh", "Rh", "Si", "Si", "Si", "Si", "Si", "Si", "Rh", "Rh", "Rh", "Rh", "Rh", "Rh", "Rh", "Rh", "Rh", "Rh", "Rh", "Rh", "Si", "Si", "Si", "Si", "Si", "Si", "Rh", "Rh", "Rh", "Rh", "Rh", "Rh", "Rh", "Rh", "Rh", "Rh", "Rh", "Rh", "Si", "Si", "Si", "Si", "Si", "Si", "Rh", "Rh", "Rh", "Rh", "Rh", "Rh"], "cartesian_positions_angstrom": [[-1.264, 4.704, -17.208], [-11.791, 12.083, -17.22], [-4.26, 10.662, -17.22], [2.408, 3.952, -17.194], [-8.017, 11.376, -17.205], [-4.964, 5.465, -17.176], [-8.435, 8.539, -16.874], [-7.738, 13.74, -16.873], [-1.73, 1.84, -16.793], [-0.962, 7.06, -16.792], [-4.677, 7.816, -16.812], [-11.456, 14.435, -16.758], [-10.147, 10.096, -16.102], [-6.374, 9.398, -16.109], [-3.363, 3.458, -16.062], [-2.609, 8.674, -16.061], [-9.44, 15.363, -16.036], [0.314, 2.678, -15.98], [-9.847, 12.773, -15.47], [-6.719, 6.821, -15.373], [0.722, 5.284, -15.342], [-6.024, 11.932, -15.311], [-0.027, 0.021, -15.258], [-2.921, 6.02, -15.233], [-1.321, 4.298, -14.88], [-4.322, 10.345, -14.881], [2.336, 3.55, -14.846], [-8.132, 11.055, -14.847], [-7.407, 16.17, -14.819], [-5.08, 5.288, -14.79], [-7.733, 13.908, -14.37], [-8.351, 8.794, -14.331], [-4.588, 8.157, -14.243], [-0.856, 7.52, -14.215], [-1.718, 2.156, -14.146], [-11.352, 14.826, -14.045], [-10.098, 11.012, -13.427], [-3.181, 4.296, -13.19], [0.593, 5.812, -12.833], [-0.099, 0.705, -12.771], [-5.922, 12.946, -12.786], [-9.611, 13.466, -12.655], [-6.515, 8.495, -12.561], [-2.65, 8.244, -12.507], [2.257, 2.609, -11.548], [-6.729, 15.634, -11.004], [-2.241, 10.629, -10.976], [-2.426, 5.902, -10.971], [-6.665, 10.774, -10.871], [-2.173, 3.1, -10.942], [-9.038, 15.737, -9.436], [0.126, 2.371, -9.443], [-0.05, 6.702, -9.344], [-8.923, 11.165, -9.251], [-4.428, 11.105, -9.226], [-4.548, 6.602, -9.205], [-4.459, 13.394, -7.799], [-8.936, 13.486, -7.857], [-0.019, 8.848, -7.799], [-4.465, 8.869, -7.795], [-0.004, 0.097, -7.909], [0.025, 4.517, -7.851], [-6.702, 13.403, -6.376], [-11.169, 13.403, -6.376], [-2.234, 8.936, -6.376], [-6.702, 8.936, -6.376], [2.234, 4.468, -6.376], [-2.234, 4.468, -6.376], [-6.702, 11.169, -4.653], [-11.169, 11.169, -4.653], [-2.234, 6.702, -4.653], [-6.702, 6.702, -4.653], [-11.169, 15.637, -4.653], [2.234, 6.702, -4.653], [-4.468, 11.169, -2.929], [-8.936, 11.169, -2.929], [0.0, 6.702, -2.929], [-4.468, 6.702, -2.929], [-8.936, 15.637, -2.929], [0.0, 2.234, -2.929], [-4.468, 13.403, -1.464], [-8.936, 13.403, -1.464], [0.0, 8.936, -1.464], [-4.468, 8.936, -1.464], [0.0, 0.0, -1.464], [0.0, 4.468, -1.464], [-6.702, 13.403, 0.0], [-11.169, 13.403, 0.0], [-2.234, 8.936, 0.0], [-6.702, 8.936, 0.0], [2.234, 4.468, 0.0], [-2.234, 4.468, 0.0], [-6.702, 11.169, 1.724], [-11.169, 11.169, 1.724], [-2.234, 6.702, 1.724], [-6.702, 6.702, 1.724], [-11.169, 15.637, 1.724], [2.234, 6.702, 1.724], [-4.468, 11.169, 3.447], [-8.936, 11.169, 3.447], [0.0, 6.702, 3.447], [-4.468, 6.702, 3.447], [-8.936, 15.637, 3.447], [0.0, 2.234, 3.447], [-4.468, 13.403, 4.912], [-8.936, 13.403, 4.912], [0.0, 8.936, 4.912], [-4.468, 8.936, 4.912], [0.0, 0.0, 4.912], [0.0, 4.468, 4.912], [-6.702, 13.403, 6.376], [-11.169, 13.403, 6.376], [-2.234, 8.936, 6.376], [-6.702, 8.936, 6.376], [2.234, 4.468, 6.376], [-2.234, 4.468, 6.376], [-6.668, 11.185, 8.152], [-11.192, 11.174, 8.099], [-2.158, 6.694, 8.074], [-6.842, 6.722, 8.097], [-11.181, 15.649, 8.143], [2.296, 6.698, 8.139], [0.005, 6.296, 9.776], [-8.964, 11.306, 9.816], [-8.925, 15.566, 9.846], [0.023, 2.456, 9.911], [-4.456, 10.972, 9.947], [-4.48, 6.647, 9.803], [-0.264, 8.666, 10.523], [-8.707, 8.931, 10.652], [-0.018, 0.047, 10.833], [-7.175, 13.342, 12.288], [-11.03, 13.992, 12.357], [-4.406, 7.291, 12.386], [2.371, 4.929, 12.539], [-6.746, 9.162, 12.623], [-2.009, 8.709, 12.71], [-2.975, 3.962, 12.821], [-9.59, 10.284, 13.368], [0.702, 2.772, 13.344], [-5.738, 11.536, 13.613], [-6.405, 6.774, 13.873], [-9.285, 12.742, 13.868], [-2.505, 6.287, 13.902], [0.206, 0.226, 13.97], [-1.676, 2.451, 14.434], [-11.38, 12.05, 14.713], [-0.29, 7.693, 14.689], [-0.849, 4.821, 14.746], [-4.576, 5.648, 14.855], [-3.946, 10.652, 14.914], [-7.563, 11.337, 14.909], [2.801, 3.626, 14.852], [-8.061, 8.788, 14.935], [-7.08, 13.976, 14.926], [-10.954, 14.738, 14.943], [-4.23, 8.201, 15.004], [0.7, 3.446, 15.843], [-8.776, 16.086, 15.993], [-9.575, 11.042, 16.031], [-2.105, 9.552, 16.059], [-5.902, 10.183, 16.109], [-2.82, 4.516, 16.05], [-9.115, 13.77, 16.253], [-6.194, 7.866, 16.306], [-2.377, 7.222, 16.323], [0.518, 1.149, 16.319], [1.352, 6.685, 16.37], [-5.418, 13.201, 16.506], [2.849, 4.911, 16.831], [-0.632, 5.654, 16.97], [-3.787, 11.541, 17.141], [-11.197, 12.978, 17.095], [-7.47, 12.254, 17.157], [-4.488, 6.387, 17.146], [-7.07, 14.835, 17.798], [-7.894, 9.66, 17.853], [-10.886, 15.653, 17.669], [-0.361, 8.204, 17.774], [-1.153, 3.007, 17.776], [-4.095, 8.932, 17.832], [-9.534, 11.304, 18.579], [-5.803, 10.492, 18.601], [-8.801, 16.449, 18.482], [-2.791, 4.597, 18.551], [0.921, 3.874, 18.43], [-2.053, 9.807, 18.559], [-5.5, 12.849, 18.928], [-6.228, 7.701, 18.866], [-9.237, 13.679, 18.828], [1.244, 6.2, 18.84], [0.427, 0.949, 18.767], [-2.452, 6.937, 18.829], [-11.34, 12.25, 19.87], [-7.597, 11.487, 19.933], [2.834, 4.009, 19.824], [-4.572, 5.566, 19.882], [-0.844, 4.803, 19.858], [-3.837, 10.758, 19.921], [-7.299, 13.846, 20.208], [-8.01, 8.649, 20.233], [-11.034, 14.618, 20.128], [-0.531, 7.149, 20.186], [-1.3, 1.902, 20.18], [-4.254, 7.908, 20.186], [-9.714, 10.259, 20.951], [-5.944, 9.514, 20.956], [-8.967, 15.46, 20.924], [-2.953, 3.56, 20.916], [0.729, 2.798, 20.892], [-2.199, 8.772, 20.93], [-5.587, 12.12, 21.682], [-6.314, 6.914, 21.663], [-9.333, 12.859, 21.642], [1.13, 5.407, 21.617], [-13.065, 13.604, 21.614], [-2.582, 6.168, 21.634], [-11.392, 11.99, 22.371], [-7.649, 11.256, 22.413], [2.766, 3.772, 22.334], [-4.64, 5.289, 22.368], [-0.931, 4.536, 22.344], [-3.901, 10.506, 22.402], [-7.23, 14.105, 22.696], [-7.944, 8.907, 22.707], [-10.96, 14.828, 22.669], [-0.477, 7.4, 22.683], [-1.251, 2.184, 22.678], [-4.201, 8.155, 22.686], [-9.606, 11.028, 23.735], [-5.843, 10.292, 23.751], [-8.875, 16.235, 23.713], [-2.862, 4.343, 23.714], [0.832, 3.586, 23.701], [-2.107, 9.545, 23.729], [-5.425, 13.144, 24.055], [-6.143, 7.944, 24.051], [-9.178, 13.882, 24.04], [1.287, 6.456, 24.05], [0.512, 1.229, 24.038], [-2.419, 7.195, 24.038], [-11.238, 13.006, 24.764], [-7.49, 12.27, 24.769], [2.924, 4.825, 24.768], [-4.47, 6.327, 24.772], [-0.758, 5.576, 24.777], [-3.722, 11.528, 24.78], [-7.127, 14.863, 25.484], [-7.829, 9.664, 25.492], [-10.88, 15.602, 25.468], [-0.387, 8.18, 25.481], [-1.165, 2.955, 25.477], [-4.092, 8.927, 25.495], [-9.531, 11.261, 26.224], [-5.762, 10.515, 26.257], [-8.813, 16.478, 26.206], [-2.81, 4.59, 26.208], [0.862, 3.868, 26.174], [-2.046, 9.813, 26.216], [-5.464, 12.887, 26.522], [-6.194, 7.707, 26.557], [-9.238, 13.63, 26.529], [1.208, 6.22, 26.594], [0.414, 0.971, 26.568], [-2.488, 6.962, 26.561]]}, "structure_relaxed_in_r2scan": {"lattice_angstrom": [[4.468, 4.468, 0.0], [-13.403, 13.403, 0.0], [-3.301, 0.827, 44.781]], "species": ["Rh", "Rh", "Rh", "Rh", "Rh", "Rh", "Si", "Si", "Si", "Si", "Si", "Si", "Rh", "Rh", "Rh", "Rh", "Rh", "Rh", "Rh", "Rh", "Rh", "Rh", "Rh", "Rh", "Si", "Si", "Si", "Si", "Si", "Si", "Rh", "Rh", "Rh", "Rh", "Rh", "Rh", "Rh", "Zn", "Te", "Te", "Te", "Te", "Te", "Te", "Cd", "Cd", "Cd", "Cd", "Cd", "Cd", "Te", "Te", "Te", "Te", "Te", "Te", "Zn", "Zn", "Zn", "Zn", "Zn", "Zn", "Te", "Te", "Te", "Te", "Te", "Te", "Cd", "Cd", "Cd", "Cd", "Cd", "Cd", "Te", "Te", "Te", "Te", "Te", "Te", "Zn", "Zn", "Zn", "Zn", "Zn", "Zn", "Te", "Te", "Te", "Te", "Te", "Te", "Cd", "Cd", "Cd", "Cd", "Cd", "Cd", "Te", "Te", "Te", "Te", "Te", "Te", "Zn", "Zn", "Zn", "Zn", "Zn", "Zn", "Te", "Te", "Te", "Te", "Te", "Te", "Cd", "Cd", "Cd", "Cd", "Cd", "Cd", "Te", "Te", "Te", "Te", "Te", "Te", "Zn", "Zn", "Zn", "Te", "Te", "Zn", "Te", "Te", "Te", "Te", "Zn", "Zn", "Rh", "Rh", "Rh", "Rh", "Rh", "Rh", "Si", "Rh", "Si", "Si", "Si", "Si", "Si", "Rh", "Rh", "Rh", "Rh", "Rh", "Rh", "Rh", "Rh", "Rh", "Rh", "Si", "Si", "Si", "Si", "Si", "Si", "Rh", "Rh", "Rh", "Rh", "Rh", "Rh", "Rh", "Rh", "Rh", "Rh", "Rh", "Rh", "Si", "Si", "Si", "Si", "Si", "Si", "Rh", "Rh", "Rh", "Rh", "Rh", "Rh", "Rh", "Rh", "Rh", "Rh", "Rh", "Rh", "Si", "Si", "Si", "Si", "Si", "Si", "Rh", "Rh", "Rh", "Rh", "Rh", "Rh", "Rh", "Rh", "Rh", "Rh", "Rh", "Rh", "Si", "Si", "Si", "Si", "Si", "Si", "Rh", "Rh", "Rh", "Rh", "Rh", "Rh", "Rh", "Rh", "Rh", "Rh", "Rh", "Rh", "Si", "Si", "Si", "Si", "Si", "Si", "Rh", "Rh", "Rh", "Rh", "Rh", "Rh", "Rh", "Rh", "Rh", "Rh", "Rh", "Rh", "Si", "Si", "Si", "Si", "Si", "Si", "Rh", "Rh", "Rh", "Rh", "Rh", "Rh"], "cartesian_positions_angstrom": [[-1.263, 4.698, -17.224], [-11.781, 12.084, -17.211], [-4.266, 10.652, -17.213], [2.41, 3.943, -17.204], [-7.998, 11.365, -17.203], [-4.985, 5.466, -17.18], [-8.433, 8.537, -16.869], [-7.72, 13.728, -16.88], [-1.734, 1.838, -16.778], [-0.968, 7.062, -16.795], [-4.667, 7.81, -16.816], [-11.447, 14.432, -16.755], [-10.127, 10.121, -16.119], [-6.367, 9.404, -16.096], [-3.372, 3.49, -16.07], [-2.616, 8.692, -16.061], [-9.433, 15.387, -16.025], [0.315, 2.713, -15.993], [-9.856, 12.8, -15.418], [-6.722, 6.823, -15.4], [0.718, 5.304, -15.355], [-6.014, 11.934, -15.315], [-0.006, 0.049, -15.259], [-2.925, 6.028, -15.25], [-1.321, 4.306, -14.882], [-4.319, 10.335, -14.855], [2.338, 3.587, -14.85], [-8.118, 11.033, -14.842], [-7.411, 16.179, -14.794], [-5.083, 5.299, -14.774], [-7.704, 13.917, -14.423], [-8.35, 8.782, -14.34], [-4.603, 8.151, -14.26], [-0.871, 7.533, -14.23], [-1.725, 2.166, -14.174], [-11.351, 14.87, -14.074], [-10.094, 10.954, -13.441], [-3.195, 4.318, -13.188], [0.58, 5.831, -12.851], [-0.088, 0.748, -12.785], [-5.917, 12.912, -12.781], [-9.615, 13.447, -12.737], [-6.517, 8.478, -12.558], [-2.672, 8.207, -12.514], [2.259, 2.614, -11.544], [-6.736, 15.617, -11.016], [-2.256, 10.604, -10.97], [-2.418, 5.872, -10.923], [-6.686, 10.74, -10.855], [-2.129, 3.083, -10.985], [-9.039, 15.727, -9.445], [0.12, 2.367, -9.415], [-0.03, 6.703, -9.349], [-8.941, 11.17, -9.25], [-4.44, 11.105, -9.226], [-4.56, 6.599, -9.197], [-4.46, 13.396, -7.802], [-8.937, 13.486, -7.855], [-0.02, 8.843, -7.796], [-4.466, 8.869, -7.797], [-0.009, 0.086, -7.9], [0.023, 4.528, -7.845], [-6.702, 13.403, -6.376], [-11.169, 13.403, -6.376], [-2.234, 8.936, -6.376], [-6.702, 8.936, -6.376], [2.234, 4.468, -6.376], [-2.234, 4.468, -6.376], [-6.702, 11.169, -4.653], [-11.169, 11.169, -4.653], [-2.234, 6.702, -4.653], [-6.702, 6.702, -4.653], [-11.169, 15.637, -4.653], [2.234, 6.702, -4.653], [-4.468, 11.169, -2.929], [-8.936, 11.169, -2.929], [0.0, 6.702, -2.929], [-4.468, 6.702, -2.929], [-8.936, 15.637, -2.929], [0.0, 2.234, -2.929], [-4.468, 13.403, -1.464], [-8.936, 13.403, -1.464], [0.0, 8.936, -1.464], [-4.468, 8.936, -1.464], [0.0, 0.0, -1.464], [0.0, 4.468, -1.464], [-6.702, 13.403, 0.0], [-11.169, 13.403, 0.0], [-2.234, 8.936, 0.0], [-6.702, 8.936, 0.0], [2.234, 4.468, 0.0], [-2.234, 4.468, 0.0], [-6.702, 11.169, 1.724], [-11.169, 11.169, 1.724], [-2.234, 6.702, 1.724], [-6.702, 6.702, 1.724], [-11.169, 15.637, 1.724], [2.234, 6.702, 1.724], [-4.468, 11.169, 3.447], [-8.936, 11.169, 3.447], [0.0, 6.702, 3.447], [-4.468, 6.702, 3.447], [-8.936, 15.637, 3.447], [0.0, 2.234, 3.447], [-4.468, 13.403, 4.912], [-8.936, 13.403, 4.912], [0.0, 8.936, 4.912], [-4.468, 8.936, 4.912], [0.0, 0.0, 4.912], [0.0, 4.468, 4.912], [-6.702, 13.403, 6.376], [-11.169, 13.403, 6.376], [-2.234, 8.936, 6.376], [-6.702, 8.936, 6.376], [2.234, 4.468, 6.376], [-2.234, 4.468, 6.376], [-6.658, 11.185, 8.134], [-11.206, 11.168, 8.093], [-2.138, 6.691, 8.053], [-6.866, 6.716, 8.079], [-11.173, 15.648, 8.126], [2.266, 6.703, 8.138], [-0.01, 6.29, 9.787], [-8.949, 11.307, 9.788], [-8.942, 15.543, 9.854], [0.029, 2.47, 9.892], [-4.461, 10.963, 9.941], [-4.48, 6.641, 9.762], [-0.269, 8.673, 10.511], [-8.643, 8.93, 10.587], [-0.055, 0.048, 10.738], [-7.149, 13.317, 12.299], [-11.086, 13.885, 12.355], [-4.421, 7.217, 12.332], [2.399, 4.925, 12.522], [-6.735, 9.117, 12.591], [-2.016, 8.681, 12.74], [-2.965, 3.942, 12.786], [-9.58, 10.301, 13.37], [0.668, 2.781, 13.326], [-5.759, 11.463, 13.587], [-6.381, 6.794, 13.891], [-9.28, 12.741, 13.843], [-2.535, 6.256, 13.869], [0.184, 0.272, 13.992], [-1.696, 2.467, 14.454], [-11.374, 12.085, 14.743], [-0.349, 7.728, 14.746], [-0.882, 4.816, 14.744], [-4.574, 5.653, 14.88], [-3.945, 10.684, 14.902], [-7.559, 11.373, 14.934], [2.824, 3.604, 14.848], [-8.108, 8.807, 14.92], [-7.036, 13.939, 14.914], [-10.964, 14.751, 14.921], [-4.174, 8.224, 14.979], [0.722, 3.479, 15.82], [-8.768, 16.044, 16.002], [-9.582, 11.051, 16.026], [-2.108, 9.597, 16.089], [-5.901, 10.168, 16.091], [-2.825, 4.506, 16.055], [-9.113, 13.74, 16.208], [-6.183, 7.858, 16.242], [-2.361, 7.248, 16.3], [0.531, 1.185, 16.317], [1.336, 6.675, 16.376], [-5.415, 13.222, 16.542], [2.87, 4.92, 16.799], [-0.646, 5.649, 16.965], [-3.782, 11.546, 17.132], [-11.204, 12.975, 17.085], [-7.473, 12.248, 17.17], [-4.47, 6.399, 17.151], [-7.06, 14.83, 17.807], [-7.894, 9.666, 17.85], [-10.897, 15.664, 17.653], [-0.358, 8.212, 17.782], [-1.143, 3.004, 17.763], [-4.086, 8.944, 17.836], [-9.54, 11.319, 18.575], [-5.8, 10.485, 18.594], [-8.806, 16.439, 18.482], [-2.784, 4.612, 18.54], [0.919, 3.878, 18.427], [-2.048, 9.826, 18.566], [-5.493, 12.846, 18.939], [-6.22, 7.728, 18.871], [-9.242, 13.708, 18.826], [1.25, 6.199, 18.837], [0.445, 0.948, 18.776], [-2.441, 6.959, 18.845], [-11.341, 12.254, 19.869], [-7.604, 11.477, 19.923], [2.828, 4.004, 19.813], [-4.565, 5.571, 19.875], [-0.844, 4.805, 19.846], [-3.837, 10.756, 19.924], [-7.298, 13.847, 20.208], [-8.006, 8.661, 20.232], [-11.034, 14.627, 20.14], [-0.515, 7.152, 20.193], [-1.3, 1.902, 20.177], [-4.245, 7.921, 20.188], [-9.72, 10.269, 20.971], [-5.94, 9.52, 20.983], [-8.967, 15.469, 20.94], [-2.944, 3.572, 20.932], [0.723, 2.809, 20.911], [-2.192, 8.783, 20.952], [-5.591, 12.13, 21.675], [-6.308, 6.923, 21.654], [-9.331, 12.873, 21.631], [1.129, 5.424, 21.62], [-13.063, 13.617, 21.61], [-2.573, 6.179, 21.633], [-11.386, 11.995, 22.379], [-7.643, 11.264, 22.422], [2.775, 3.779, 22.343], [-4.624, 5.299, 22.383], [-0.918, 4.536, 22.355], [-3.892, 10.515, 22.415], [-7.232, 14.096, 22.723], [-7.954, 8.901, 22.724], [-10.964, 14.824, 22.699], [-0.481, 7.403, 22.71], [-1.254, 2.176, 22.71], [-4.202, 8.148, 22.713], [-9.596, 11.042, 23.736], [-5.839, 10.281, 23.743], [-8.866, 16.233, 23.712], [-2.851, 4.342, 23.714], [0.846, 3.583, 23.704], [-2.099, 9.55, 23.725], [-5.426, 13.148, 24.079], [-6.15, 7.929, 24.074], [-9.182, 13.874, 24.067], [1.285, 6.45, 24.081], [0.512, 1.227, 24.077], [-2.421, 7.193, 24.073], [-11.241, 12.99, 24.809], [-7.474, 12.249, 24.813], [2.927, 4.806, 24.814], [-4.47, 6.309, 24.809], [-0.756, 5.56, 24.813], [-3.733, 11.513, 24.813], [-7.116, 14.849, 25.485], [-7.82, 9.645, 25.497], [-10.86, 15.587, 25.489], [-0.375, 8.165, 25.485], [-1.147, 2.944, 25.487], [-4.087, 8.915, 25.502], [-9.522, 11.246, 26.241], [-5.761, 10.521, 26.262], [-8.798, 16.469, 26.24], [-2.798, 4.583, 26.226], [0.881, 3.859, 26.208], [-2.045, 9.801, 26.242], [-5.454, 12.897, 26.57], [-6.184, 7.7, 26.593], [-9.214, 13.611, 26.557], [1.223, 6.22, 26.637], [0.433, 0.96, 26.617], [-2.474, 6.963, 26.604]]}}, {"contact_face": "(001)", "contact_strains_percent": [-0.2, -6.6], "area_angstrom2": 119.8, "formula": "Cd24Rh120Si61Te53Zn25", "electron_barrier_eV": 1.01, "hole_barrier_eV": 0.47, "interface_energy_J_per_m2": 1.13, "rough_electron_barriers_at_the_semiconductors_upper_and_lower_faces_from_the_field_in_its_middle_eV": [1.21, 0.81], "k_mesh": [4, 2, 1], "largest_force_eV_per_angstrom": 0.113, "relaxation_settled": true, "thickest_mixed_layer_angstrom": 0.4, "contact_atoms": 181, "contact_atoms_over_3.6_angstrom_from_the_semiconductors": 136, "structure_from_the_learned_potential": {"lattice_angstrom": [[8.936, 0.0, 0.0], [0.0, 13.403, 0.0], [-0.239, -2.32, 46.288]], "species": ["Rh", "Rh", "Rh", "Rh", "Rh", "Rh", "Si", "Si", "Si", "Si", "Si", "Si", "Rh", "Rh", "Rh", "Rh", "Rh", "Rh", "Si", "Rh", "Rh", "Rh", "Si", "Si", "Si", "Rh", "Rh", "Si", "Rh", "Si", "Si", "Rh", "Rh", "Rh", "Rh", "Zn", "Rh", "Rh", "Te", "Te", "Te", "Te", "Te", "Te", "Cd", "Cd", "Cd", "Cd", "Cd", "Cd", "Te", "Te", "Te", "Te", "Te", "Te", "Zn", "Zn", "Zn", "Zn", "Zn", "Zn", "Te", "Te", "Te", "Te", "Te", "Te", "Cd", "Cd", "Cd", "Cd", "Cd", "Cd", "Te", "Te", "Te", "Te", "Te", "Te", "Zn", "Zn", "Zn", "Zn", "Zn", "Zn", "Te", "Te", "Te", "Te", "Te", "Te", "Cd", "Cd", "Cd", "Cd", "Cd", "Cd", "Te", "Te", "Te", "Te", "Te", "Te", "Zn", "Zn", "Zn", "Zn", "Zn", "Zn", "Te", "Te", "Te", "Te", "Te", "Te", "Cd", "Cd", "Cd", "Cd", "Cd", "Cd", "Te", "Te", "Te", "Te", "Te", "Te", "Zn", "Zn", "Zn", "Zn", "Te", "Te", "Te", "Te", "Te", "Rh", "Zn", "Zn", "Rh", "Rh", "Rh", "Rh", "Rh", "Rh", "Si", "Si", "Si", "Rh", "Si", "Si", "Rh", "Si", "Rh", "Rh", "Rh", "Rh", "Rh", "Rh", "Rh", "Rh", "Rh", "Si", "Si", "Si", "Si", "Si", "Si", "Rh", "Rh", "Rh", "Rh", "Rh", "Rh", "Rh", "Rh", "Rh", "Rh", "Rh", "Rh", "Si", "Si", "Si", "Si", "Si", "Si", "Rh", "Rh", "Rh", "Rh", "Rh", "Rh", "Rh", "Rh", "Rh", "Rh", "Rh", "Rh", "Si", "Si", "Si", "Si", "Si", "Si", "Rh", "Rh", "Rh", "Rh", "Rh", "Rh", "Rh", "Rh", "Rh", "Rh", "Rh", "Rh", "Si", "Si", "Si", "Si", "Si", "Si", "Rh", "Rh", "Rh", "Rh", "Rh", "Rh", "Rh", "Rh", "Rh", "Rh", "Rh", "Rh", "Si", "Si", "Si", "Si", "Si", "Si", "Rh", "Rh", "Rh", "Rh", "Rh", "Rh", "Rh", "Rh", "Rh", "Rh", "Rh", "Rh", "Si", "Si", "Si", "Si", "Si", "Si", "Rh", "Rh", "Rh", "Rh", "Rh", "Rh", "Rh", "Rh", "Rh", "Rh", "Rh", "Rh", "Si", "Si", "Si", "Si", "Si", "Si", "Rh", "Rh", "Rh", "Rh", "Rh", "Rh"], "cartesian_positions_angstrom": [[6.495, 7.378, -17.298], [0.745, 5.033, -17.269], [3.608, 2.807, -17.231], [6.554, 0.745, -17.134], [0.593, 11.666, -17.117], [3.703, 9.57, -17.091], [7.309, 11.978, -16.614], [1.404, 9.385, -16.631], [1.36, 2.78, -16.554], [4.26, 0.641, -16.544], [7.386, 5.198, -16.536], [4.288, 7.278, -16.523], [0.04, 7.45, -16.249], [6.008, 3.328, -16.076], [3.162, 5.268, -16.044], [0.168, 0.774, -15.982], [2.882, 12.256, -15.956], [6.214, 10.034, -15.889], [6.966, 7.901, -15.116], [8.674, 3.726, -15.071], [2.547, 7.873, -15.06], [5.673, 5.901, -15.03], [4.211, 10.645, -15.021], [7.236, 1.7, -14.991], [3.918, 3.365, -14.928], [8.776, 9.886, -14.928], [2.609, 1.493, -14.877], [1.24, 5.862, -14.924], [5.6, 12.76, -14.857], [0.735, 12.111, -14.726], [7.11, 11.191, -13.869], [2.28, 10.353, -13.814], [8.22, 6.418, -13.772], [5.415, 2.023, -13.624], [7.979, 13.37, -13.53], [3.312, 12.619, -13.424], [2.264, 4.311, -13.403], [6.67, 9.026, -13.129], [4.011, 8.544, -12.886], [4.94, 4.62, -12.824], [0.388, 8.632, -12.716], [1.39, 0.789, -12.58], [8.658, 4.196, -12.531], [5.617, 13.257, -12.16], [2.393, 6.172, -11.286], [2.248, 11.149, -11.21], [6.835, 7.064, -11.168], [6.694, 2.419, -11.068], [2.231, 2.989, -10.9], [6.655, 10.525, -10.888], [0.037, 11.164, -9.364], [4.553, 6.68, -9.382], [0.142, 6.686, -9.373], [4.441, 2.305, -9.271], [4.384, 11.103, -9.264], [8.882, 2.252, -9.237], [0.002, -0.025, -7.841], [8.919, 4.515, -7.831], [8.969, 8.916, -7.872], [4.461, 13.39, -7.846], [4.488, 4.526, -7.818], [4.445, 8.866, -7.833], [6.702, 0.0, -6.376], [6.702, 4.468, -6.376], [6.702, 8.936, -6.376], [2.234, 13.403, -6.376], [2.234, 4.468, -6.376], [2.234, 8.936, -6.376], [6.702, 11.169, -4.653], [6.702, 2.234, -4.653], [6.702, 6.702, -4.653], [2.234, 11.169, -4.653], [2.234, 2.234, -4.653], [2.234, 6.702, -4.653], [0.0, 11.169, -2.929], [8.936, 2.234, -2.929], [0.0, 6.702, -2.929], [4.468, 11.169, -2.929], [4.468, 2.234, -2.929], [4.468, 6.702, -2.929], [0.0, 0.0, -1.464], [8.936, 4.468, -1.464], [8.936, 8.936, -1.464], [4.468, 13.403, -1.464], [4.468, 4.468, -1.464], [4.468, 8.936, -1.464], [6.702, 0.0, 0.0], [6.702, 4.468, 0.0], [6.702, 8.936, 0.0], [2.234, 13.403, 0.0], [2.234, 4.468, 0.0], [2.234, 8.936, 0.0], [6.702, 11.169, 1.724], [6.702, 2.234, 1.724], [6.702, 6.702, 1.724], [2.234, 11.169, 1.724], [2.234, 2.234, 1.724], [2.234, 6.702, 1.724], [0.0, 11.169, 3.447], [8.936, 2.234, 3.447], [0.0, 6.702, 3.447], [4.468, 11.169, 3.447], [4.468, 2.234, 3.447], [4.468, 6.702, 3.447], [0.0, 0.0, 4.912], [8.936, 4.468, 4.912], [8.936, 8.936, 4.912], [4.468, 13.403, 4.912], [4.468, 4.468, 4.912], [4.468, 8.936, 4.912], [6.702, 0.0, 6.376], [6.702, 4.468, 6.376], [6.702, 8.936, 6.376], [2.234, 13.403, 6.376], [2.234, 4.468, 6.376], [2.234, 8.936, 6.376], [6.648, 11.178, 8.035], [6.691, 2.23, 8.219], [6.758, 6.701, 8.083], [2.02, 11.176, 8.108], [2.29, 2.29, 8.204], [2.463, 6.675, 8.093], [4.378, 10.921, 9.591], [8.745, 11.145, 9.819], [0.124, 6.436, 9.7], [4.618, 6.81, 9.852], [4.477, 2.258, 10.047], [8.964, 2.387, 10.026], [0.035, 8.776, 10.771], [5.275, 4.642, 11.108], [8.238, 4.398, 11.638], [4.373, 12.11, 11.796], [2.529, 9.084, 12.052], [6.806, 0.475, 12.169], [1.261, 12.838, 12.386], [7.024, 7.529, 12.47], [2.185, 4.802, 12.478], [8.998, 1.832, 12.834], [4.847, 2.8, 12.956], [5.119, 9.515, 13.085], [6.448, 4.972, 13.369], [0.306, 8.743, 13.43], [3.534, 0.375, 13.508], [6.24, 11.794, 13.58], [2.848, 7.114, 13.671], [0.233, 4.528, 14.171], [7.305, 2.954, 14.318], [4.324, 5.379, 14.39], [7.499, 9.96, 14.423], [2.686, 3.071, 14.457], [1.528, 1.009, 14.509], [4.147, 11.73, 14.533], [8.891, 11.877, 14.537], [0.737, 6.827, 14.713], [2.767, 9.785, 14.612], [5.936, 1.008, 14.574], [5.623, 7.378, 14.634], [5.247, 3.534, 15.549], [8.421, 1.235, 15.578], [5.388, 10.029, 15.627], [2.303, 12.452, 15.708], [8.043, 8.015, 15.794], [2.363, 5.533, 15.8], [7.007, 5.902, 15.946], [7.083, 12.726, 15.93], [4.052, 1.496, 15.966], [3.927, 8.188, 16.081], [1.046, 10.433, 16.097], [1.087, 3.637, 16.203], [7.732, 3.792, 16.616], [4.83, 12.655, 16.676], [1.675, 8.162, 16.698], [7.716, 10.58, 16.781], [4.76, 5.978, 16.823], [1.875, 1.509, 16.816], [6.273, 1.541, 17.314], [6.151, 8.216, 17.593], [3.298, 3.669, 17.545], [0.294, 12.689, 17.494], [3.28, 10.402, 17.394], [0.229, 5.967, 17.448], [8.448, 1.446, 18.19], [8.421, 8.161, 18.221], [5.542, 3.716, 18.109], [2.556, 12.641, 18.161], [5.512, 10.475, 18.15], [2.459, 5.892, 18.236], [6.794, 12.517, 18.554], [6.804, 5.692, 18.561], [3.914, 1.198, 18.548], [0.851, 10.154, 18.532], [3.717, 7.913, 18.547], [0.802, 3.47, 18.562], [7.259, 3.016, 19.539], [7.291, 9.811, 19.555], [4.312, 5.272, 19.562], [1.363, 0.83, 19.549], [4.306, 11.96, 19.55], [1.285, 7.513, 19.579], [5.619, 0.571, 20.007], [5.574, 7.278, 19.896], [2.661, 2.81, 19.881], [8.603, 11.778, 19.878], [2.623, 9.518, 19.93], [8.569, 5.04, 19.953], [7.88, 0.564, 20.648], [7.807, 7.286, 20.632], [4.867, 2.792, 20.649], [1.886, 11.731, 20.615], [4.87, 9.484, 20.609], [1.888, 5.02, 20.622], [6.362, 11.74, 21.342], [6.351, 5.024, 21.338], [3.386, 0.556, 21.344], [0.392, 9.505, 21.348], [3.371, 7.254, 21.329], [0.398, 2.8, 21.338], [7.106, 2.829, 22.053], [7.09, 9.51, 22.041], [4.112, 5.05, 22.055], [1.148, 0.588, 22.052], [4.122, 11.744, 22.033], [1.134, 7.294, 22.047], [5.806, 0.824, 22.432], [5.777, 7.513, 22.411], [2.812, 3.046, 22.405], [8.78, 11.989, 22.408], [2.814, 9.745, 22.403], [8.77, 5.291, 22.403], [8.285, 1.245, 23.428], [8.275, 7.937, 23.426], [5.302, 3.48, 23.426], [2.335, 12.404, 23.414], [5.298, 10.172, 23.41], [2.311, 5.704, 23.416], [6.987, 12.638, 23.796], [6.972, 5.94, 23.775], [4.002, 1.475, 23.789], [1.022, 10.409, 23.791], [3.993, 8.179, 23.797], [1.013, 3.698, 23.776], [7.717, 3.734, 24.494], [7.716, 10.428, 24.483], [4.73, 5.973, 24.489], [1.769, 1.484, 24.486], [4.753, 12.653, 24.494], [1.759, 8.193, 24.495], [6.226, 1.501, 25.215], [6.232, 8.195, 25.196], [3.253, 3.715, 25.199], [0.276, 12.642, 25.188], [3.236, 10.428, 25.2], [0.27, 5.961, 25.221], [8.459, 1.454, 25.905], [8.459, 8.167, 25.948], [5.483, 3.702, 25.939], [2.514, 12.618, 25.903], [5.494, 10.426, 25.868], [2.518, 5.986, 25.861], [6.808, 12.438, 26.313], [6.77, 5.708, 26.263], [3.819, 1.203, 26.28], [0.811, 10.16, 26.294], [3.827, 7.996, 26.308], [0.843, 3.454, 26.267], [7.307, 3.035, 27.304], [7.237, 9.755, 27.285], [4.276, 5.323, 27.234], [1.31, 0.774, 27.252], [4.304, 11.943, 27.28], [1.352, 7.526, 27.308], [5.62, 0.589, 27.686], [5.6, 7.33, 27.668], [2.632, 2.783, 27.63], [8.55, 11.728, 27.718], [2.626, 9.536, 27.68], [8.607, 5.061, 27.571], [7.869, 0.549, 28.471], [7.821, 7.233, 28.354], [4.848, 2.822, 28.316], [1.851, 11.71, 28.352], [4.826, 9.519, 28.528], [1.918, 5.0, 28.375]]}, "structure_relaxed_in_r2scan": {"lattice_angstrom": [[8.936, 0.0, 0.0], [0.0, 13.403, 0.0], [-0.229, -2.314, 46.328]], "species": ["Rh", "Rh", "Rh", "Rh", "Rh", "Rh", "Si", "Si", "Si", "Si", "Si", "Si", "Rh", "Rh", "Rh", "Rh", "Rh", "Rh", "Si", "Rh", "Rh", "Rh", "Si", "Si", "Si", "Rh", "Rh", "Si", "Rh", "Si", "Si", "Rh", "Rh", "Rh", "Rh", "Zn", "Rh", "Rh", "Te", "Te", "Te", "Te", "Te", "Te", "Cd", "Cd", "Cd", "Cd", "Cd", "Cd", "Te", "Te", "Te", "Te", "Te", "Te", "Zn", "Zn", "Zn", "Zn", "Zn", "Zn", "Te", "Te", "Te", "Te", "Te", "Te", "Cd", "Cd", "Cd", "Cd", "Cd", "Cd", "Te", "Te", "Te", "Te", "Te", "Te", "Zn", "Zn", "Zn", "Zn", "Zn", "Zn", "Te", "Te", "Te", "Te", "Te", "Te", "Cd", "Cd", "Cd", "Cd", "Cd", "Cd", "Te", "Te", "Te", "Te", "Te", "Te", "Zn", "Zn", "Zn", "Zn", "Zn", "Zn", "Te", "Te", "Te", "Te", "Te", "Te", "Cd", "Cd", "Cd", "Cd", "Cd", "Cd", "Te", "Te", "Te", "Te", "Te", "Te", "Zn", "Zn", "Zn", "Zn", "Te", "Te", "Te", "Te", "Te", "Rh", "Zn", "Zn", "Rh", "Rh", "Rh", "Rh", "Rh", "Rh", "Si", "Si", "Si", "Rh", "Si", "Si", "Rh", "Si", "Rh", "Rh", "Rh", "Rh", "Rh", "Rh", "Rh", "Rh", "Rh", "Si", "Si", "Si", "Si", "Si", "Si", "Rh", "Rh", "Rh", "Rh", "Rh", "Rh", "Rh", "Rh", "Rh", "Rh", "Rh", "Rh", "Si", "Si", "Si", "Si", "Si", "Si", "Rh", "Rh", "Rh", "Rh", "Rh", "Rh", "Rh", "Rh", "Rh", "Rh", "Rh", "Rh", "Si", "Si", "Si", "Si", "Si", "Si", "Rh", "Rh", "Rh", "Rh", "Rh", "Rh", "Rh", "Rh", "Rh", "Rh", "Rh", "Rh", "Si", "Si", "Si", "Si", "Si", "Si", "Rh", "Rh", "Rh", "Rh", "Rh", "Rh", "Rh", "Rh", "Rh", "Rh", "Rh", "Rh", "Si", "Si", "Si", "Si", "Si", "Si", "Rh", "Rh", "Rh", "Rh", "Rh", "Rh", "Rh", "Rh", "Rh", "Rh", "Rh", "Rh", "Si", "Si", "Si", "Si", "Si", "Si", "Rh", "Rh", "Rh", "Rh", "Rh", "Rh", "Rh", "Rh", "Rh", "Rh", "Rh", "Rh", "Si", "Si", "Si", "Si", "Si", "Si", "Rh", "Rh", "Rh", "Rh", "Rh", "Rh"], "cartesian_positions_angstrom": [[6.456, 7.389, -17.277], [0.701, 5.047, -17.277], [3.59, 2.846, -17.249], [6.559, 0.722, -17.155], [0.574, 11.689, -17.128], [3.689, 9.578, -17.131], [7.283, 11.94, -16.65], [1.378, 9.39, -16.655], [1.332, 2.774, -16.598], [4.256, 0.67, -16.562], [7.376, 5.205, -16.509], [4.241, 7.284, -16.535], [0.008, 7.458, -16.251], [6.023, 3.298, -16.123], [3.096, 5.295, -16.051], [0.156, 0.774, -16.005], [2.895, 12.265, -15.995], [6.178, 10.033, -15.908], [6.919, 7.9, -15.096], [8.676, 3.699, -15.079], [2.482, 7.904, -15.09], [5.612, 5.858, -15.065], [4.178, 10.636, -15.058], [7.219, 1.678, -14.99], [3.956, 3.426, -14.97], [8.743, 9.915, -14.96], [2.616, 1.546, -14.927], [1.198, 5.869, -14.887], [5.616, 12.76, -14.87], [0.752, 12.107, -14.769], [7.064, 11.184, -13.853], [2.279, 10.396, -13.81], [8.123, 6.374, -13.809], [5.388, 2.031, -13.637], [8.03, 13.349, -13.555], [3.364, 12.658, -13.464], [2.289, 4.286, -13.394], [6.704, 9.026, -13.11], [4.013, 8.55, -12.919], [4.939, 4.601, -12.793], [0.433, 8.564, -12.782], [1.426, 0.797, -12.608], [8.684, 4.209, -12.521], [5.682, 13.261, -12.159], [2.374, 6.206, -11.304], [2.274, 11.128, -11.203], [6.859, 7.131, -11.124], [6.713, 2.434, -11.083], [2.212, 2.989, -10.87], [6.7, 10.475, -10.845], [0.068, 11.165, -9.348], [4.545, 6.666, -9.386], [0.148, 6.681, -9.352], [4.45, 2.303, -9.278], [4.406, 11.104, -9.269], [8.884, 2.25, -9.214], [0.006, -0.03, -7.828], [8.915, 4.515, -7.816], [8.972, 8.915, -7.863], [4.46, 13.386, -7.843], [4.486, 4.522, -7.812], [4.442, 8.86, -7.832], [6.702, 0.0, -6.376], [6.702, 4.468, -6.376], [6.702, 8.936, -6.376], [2.234, 13.403, -6.376], [2.234, 4.468, -6.376], [2.234, 8.936, -6.376], [6.702, 11.169, -4.653], [6.702, 2.234, -4.653], [6.702, 6.702, -4.653], [2.234, 11.169, -4.653], [2.234, 2.234, -4.653], [2.234, 6.702, -4.653], [0.0, 11.169, -2.929], [8.936, 2.234, -2.929], [0.0, 6.702, -2.929], [4.468, 11.169, -2.929], [4.468, 2.234, -2.929], [4.468, 6.702, -2.929], [0.0, 0.0, -1.464], [8.936, 4.468, -1.464], [8.936, 8.936, -1.464], [4.468, 13.403, -1.464], [4.468, 4.468, -1.464], [4.468, 8.936, -1.464], [6.702, 0.0, 0.0], [6.702, 4.468, 0.0], [6.702, 8.936, 0.0], [2.234, 13.403, 0.0], [2.234, 4.468, 0.0], [2.234, 8.936, 0.0], [6.702, 11.169, 1.724], [6.702, 2.234, 1.724], [6.702, 6.702, 1.724], [2.234, 11.169, 1.724], [2.234, 2.234, 1.724], [2.234, 6.702, 1.724], [0.0, 11.169, 3.447], [8.936, 2.234, 3.447], [0.0, 6.702, 3.447], [4.468, 11.169, 3.447], [4.468, 2.234, 3.447], [4.468, 6.702, 3.447], [0.0, 0.0, 4.912], [8.936, 4.468, 4.912], [8.936, 8.936, 4.912], [4.468, 13.403, 4.912], [4.468, 4.468, 4.912], [4.468, 8.936, 4.912], [6.702, 0.0, 6.376], [6.702, 4.468, 6.376], [6.702, 8.936, 6.376], [2.234, 13.403, 6.376], [2.234, 4.468, 6.376], [2.234, 8.936, 6.376], [6.618, 11.183, 8.012], [6.699, 2.232, 8.222], [6.727, 6.704, 8.055], [2.025, 11.176, 8.083], [2.284, 2.285, 8.202], [2.45, 6.675, 8.067], [4.373, 10.865, 9.581], [8.741, 11.162, 9.77], [0.1, 6.464, 9.656], [4.599, 6.776, 9.816], [4.485, 2.238, 10.057], [8.969, 2.424, 10.041], [0.013, 8.803, 10.74], [5.299, 4.632, 11.091], [8.251, 4.472, 11.609], [4.406, 12.137, 11.727], [2.488, 9.086, 12.027], [6.816, 0.442, 12.168], [1.212, 12.814, 12.402], [6.991, 7.548, 12.43], [2.159, 4.792, 12.489], [8.984, 1.821, 12.822], [4.824, 2.823, 12.959], [5.064, 9.475, 13.097], [6.453, 4.992, 13.372], [0.26, 8.748, 13.393], [3.493, 0.334, 13.462], [6.196, 11.764, 13.563], [2.909, 7.104, 13.618], [0.234, 4.528, 14.208], [7.302, 2.951, 14.299], [4.356, 5.413, 14.434], [7.495, 9.956, 14.435], [2.729, 3.058, 14.514], [1.512, 1.035, 14.514], [4.116, 11.715, 14.532], [8.84, 11.898, 14.577], [0.798, 6.862, 14.638], [2.727, 9.74, 14.63], [5.886, 1.028, 14.564], [5.687, 7.411, 14.675], [5.298, 3.572, 15.552], [8.392, 1.245, 15.591], [5.371, 10.042, 15.618], [2.286, 12.452, 15.688], [8.106, 7.999, 15.797], [2.365, 5.589, 15.792], [7.041, 5.895, 15.938], [7.054, 12.756, 15.953], [4.066, 1.533, 16.006], [3.915, 8.166, 16.056], [1.028, 10.434, 16.102], [1.113, 3.675, 16.227], [7.758, 3.788, 16.62], [4.806, 12.647, 16.676], [1.68, 8.159, 16.747], [7.701, 10.568, 16.77], [4.788, 5.974, 16.82], [1.853, 1.508, 16.804], [6.25, 1.544, 17.346], [6.166, 8.225, 17.564], [3.312, 3.682, 17.52], [0.293, 12.677, 17.502], [3.264, 10.412, 17.378], [0.246, 5.97, 17.466], [8.456, 1.462, 18.15], [8.411, 8.164, 18.244], [5.552, 3.738, 18.118], [2.543, 12.64, 18.162], [5.502, 10.462, 18.144], [2.473, 5.894, 18.243], [6.792, 12.501, 18.547], [6.82, 5.706, 18.559], [3.884, 1.191, 18.547], [0.858, 10.136, 18.541], [3.736, 7.924, 18.536], [0.82, 3.482, 18.574], [7.277, 3.028, 19.535], [7.285, 9.819, 19.559], [4.321, 5.289, 19.564], [1.34, 0.839, 19.548], [4.306, 11.952, 19.541], [1.297, 7.522, 19.586], [5.618, 0.573, 19.983], [5.582, 7.278, 19.906], [2.66, 2.806, 19.892], [8.598, 11.779, 19.885], [2.635, 9.526, 19.94], [8.584, 5.05, 19.959], [7.866, 0.573, 20.649], [7.813, 7.295, 20.643], [4.877, 2.801, 20.637], [1.879, 11.741, 20.615], [4.877, 9.482, 20.618], [1.903, 5.026, 20.635], [6.363, 11.746, 21.358], [6.358, 5.029, 21.345], [3.39, 0.561, 21.331], [0.39, 9.509, 21.36], [3.373, 7.263, 21.35], [0.4, 2.806, 21.346], [7.104, 2.82, 22.054], [7.094, 9.514, 22.06], [4.12, 5.052, 22.065], [1.158, 0.592, 22.057], [4.125, 11.744, 22.032], [1.138, 7.294, 22.063], [5.798, 0.827, 22.44], [5.777, 7.52, 22.423], [2.814, 3.05, 22.41], [8.785, 12.004, 22.412], [2.812, 9.756, 22.414], [8.777, 5.292, 22.414], [8.288, 1.231, 23.434], [8.27, 7.918, 23.439], [5.298, 3.471, 23.435], [2.344, 12.402, 23.419], [5.292, 10.163, 23.424], [2.315, 5.698, 23.436], [6.987, 12.642, 23.808], [6.965, 5.928, 23.784], [3.993, 1.469, 23.797], [1.023, 10.419, 23.813], [3.983, 8.176, 23.809], [1.012, 3.697, 23.788], [7.712, 3.723, 24.494], [7.714, 10.427, 24.487], [4.731, 5.967, 24.507], [1.768, 1.481, 24.495], [4.751, 12.64, 24.507], [1.749, 8.19, 24.505], [6.224, 1.502, 25.214], [6.228, 8.189, 25.223], [3.245, 3.717, 25.225], [0.287, 12.635, 25.209], [3.23, 10.433, 25.217], [0.263, 5.952, 25.234], [8.438, 1.433, 25.939], [8.454, 8.158, 25.968], [5.473, 3.698, 25.951], [2.526, 12.633, 25.918], [5.486, 10.43, 25.89], [2.508, 5.985, 25.894], [6.81, 12.438, 26.321], [6.771, 5.682, 26.287], [3.833, 1.208, 26.298], [0.811, 10.145, 26.314], [3.82, 7.997, 26.323], [0.82, 3.435, 26.268], [7.284, 3.022, 27.333], [7.229, 9.762, 27.297], [4.276, 5.326, 27.26], [1.319, 0.795, 27.267], [4.314, 11.953, 27.313], [1.352, 7.531, 27.323], [5.621, 0.591, 27.718], [5.6, 7.327, 27.674], [2.626, 2.78, 27.648], [8.554, 11.71, 27.738], [2.622, 9.534, 27.712], [8.59, 5.03, 27.619], [7.882, 0.541, 28.451], [7.817, 7.222, 28.356], [4.834, 2.834, 28.353], [1.861, 11.73, 28.356], [4.836, 9.522, 28.532], [1.901, 4.995, 28.367]]}}], "notes_on_the_results": {"notes": ["in cells 1 and 2 the two interfaces together are rich in the semiconductor's anions, as the search could choose among a face's endings and add atoms; a real contact with fewer to draw on could have another barrier", "the search could add or remove atoms at the chemical potentials given, as if from a reservoir, and the interface energy includes what that gained; had the two crystals been their only source, with pure elements left over or the alloy's proportions shifted, the same cells would give 1.40 J/m², or less if those elements reacted in turn", "along (001) this ordered alloy is a stack of pure planes, and the search tried only three of each face's four endings, so which parent compound's layer meets the contact, and a surplus of up to a plane, may come from that limit or from only a slight preference"]}, "run_times": ["structure search with the learned potential PET-MAD, 3 runs (244 to 283 atoms): 1,137 to 1,577 s each on 16 vCPUs (AMD EPYC).", "r²SCAN relaxation in our DFT code, 3 runs (244 to 283 atoms): 397 to 1,333 s each on 60 vCPUs (AMD EPYC).", "r²SCAN single point in our DFT code (244 atoms): 860 s on 60 vCPUs (AMD EPYC).", "r²SCAN single point in our DFT code, 2 runs (265 to 283 atoms): 422 to 597 s each on 60 vCPUs (AMD EPYC)."]}